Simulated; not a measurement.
{"formula": "ScBO3", "space_group": "R-3c", "property": "point defect", "of": {"defect": "O vacancy"}, "method": {"name": "HSE06 supercell at one k-point, with the atoms held where r²SCAN left them after a search in PBEsol, and corrected for its size", "program": "VASP 6.6.1, with our DFT code for the band gap and the permittivities, and pydefect 0.10.1 for the correction", "known_error": "Seven anion vacancies' levels were 0.5 eV from measured ones on average."}, "notes": ["Charges from +2 to −4 were calculated, in a supercell of 80 atoms whose images lie 9.5 Å apart. There, at one mean-value k-point, away from Γ, VASP relaxed 14 defect structures with PBEsol, and then, with r²SCAN, the best at each charge that the defect held. A relaxation stops, often at its first step in the second functional, once it is predicted to gain under 4 meV more in the first or 8 meV in the second, and that gain is counted. One that runs out of steps may have up to 50 meV left. The size correction (after Kumagai and Oba) uses a static permittivity of 12.6 to 13.4 by axis.", "The remaining notes are on the crystal's structure and ground state.", "The gap in r²SCAN is typically 20 to 30% too narrow, by our tests."], "caution": "Some of these results are doubtful; see the notes after them.", "structure": {"cell": {"a": 4.763, "c": 15.302}, "sites": [["Sc", "6b", 0, 0, 0], ["B", "6a", 0, 0, 0.25], ["O", "18e", 0.2893, 0, 0.25]], "relaxed_in": "r²SCAN", "starting_structure": "a measured one from the Crystallography Open Database"}, "values": {"host_band_gap_eV": 6.3, "stable_charges": [2, 0, -1, -2], "further_charges_may_be_stable": true, "transition_levels": [{"charges": "+2/0", "above_valence_band_eV": 3.67, "below_conduction_band_eV": 2.63}, {"charges": "0/-1", "above_valence_band_eV": 5.92, "below_conduction_band_eV": 0.38}, {"charges": "-1/-2", "above_valence_band_eV": 6.17, "below_conduction_band_eV": 0.13}]}, "ground_state": {"method": "r²SCAN", "program": "our DFT code", "energy_above_hull_meV_per_atom": 0, "magnetic_order": "none"}, "notes_on_the_results": {"notes": ["VASP then ran HSE06 on seven of the defect's structures and on the perfect cell, with the atoms held. Those are the states that were stable in r²SCAN or might become so, and the hybrid hasn't tested any other charge. The valence-band top is the perfect cell's highest level, moved by r²SCAN's step from its k-point to the true top, and the gap of 6.3 eV is HSE06's by our DFT code.", "As the Fermi level rises through the gap, the defect's charge goes from +2 to 0, then −1, then −2. (+2/0) lies 3.67 eV above the valence-band top and 2.63 eV below the conduction-band bottom. It takes more than one electron at once, but there the charge +1 lies 0.04 eV higher, so near that a negative U isn't shown. (0/−1) lies 5.92 eV above the valence-band top and 0.38 eV below the conduction-band bottom. (−1/−2) lies 6.17 eV above the valence-band top and 0.13 eV below the conduction-band bottom.", "Counting from the valence-band top, the study from r²SCAN's energies, in the same gap, has (+2/+1) at 3.59 eV; (+1/0) at 3.61 eV; (0/−1) at 5.67 eV; (−1/−2) at 5.93 eV.", "At a charge of +2, its nearest B (at first 1.38 Å away) moves about 0.6 Å outwards. At a charge of 0, its nearest B (at first 1.38 Å away) moves about 0.2 Å inwards. At a charge of −1, with one unpaired electron and 76% of the atoms' spin on two Sc and one B, its nearest B (at first 1.38 Å away) moves about 0.3 Å inwards. At a charge of −2, its nearest B (at first 1.38 Å away) moves about 0.3 Å inwards.", "That near the conduction-band bottom, and at so high a charge, (−1/−2) may not lie in the gap at all, given the error of the correction for the cell's size.", "In the study in r²SCAN, the last electron at a charge of −2 is bound hardly more deeply, if at all, than one that traps itself in the perfect crystal, which gains 0.46 eV with its self-interaction avoided. So it may belong or pass to the host, and that charge may not be stable. HSE06 often makes so wide a gap too narrow, by a few tenths of an eV or, in the widest, by over 2 eV, so levels may lie further from one edge or both than is given, and one just inside the true gap may be missed."]}, "run_times": {"this_property": ["Our DFT code, r²SCAN single point (10 atoms, 108 k-points): 5 s on 4 vCPUs (AMD EPYC).", "Our DFT code, HSE06 single point with band energies (10 atoms, 4×4×4 k-mesh, bands at 1 k-point): 11 s on 16 vCPUs (AMD EPYC).", "Our DFT code, r²SCAN single point with band energies (10 atoms, 196 k-points, bands at 4 k-points): 7 s on 4 vCPUs (AMD EPYC).", "Our DFT code, r²SCAN DFPT Γ-point phonons, permittivity and Born charges with their ground state (10 atoms, 108 k-points, further k-points of its own for the field's response): 11 s on 16 vCPUs (AMD EPYC).", "pydefect, finite-size charge corrections, 25 runs: 2 to 4 s each on 4 vCPUs, summing to 72 s.", "Its runs, timed or not, include those on the perfect crystal, and the semilocal search for the defect's structures."]}}